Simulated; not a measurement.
{"property": "how strain changes a hop's barrier", "host": "zinc-blende BN", "formula": "BN", "defect": "P on a site of N paired with a vacancy of N", "symbol": "P_N–v_N", "method": "Plane-wave PAW DFT, in a supercell of 256 sites with one k-point away from Γ, Gaussian smearing of 0.01 eV and no symmetry, at 0 K and without vibrations, dispersion or spin–orbit coupling. The starts are the lowest form and the highest saddle of the lowest path for long-range travel that a search with elastic bands had found in r²SCAN, without strain and with an older build. That path keeps the vacancy within 3.7 Å of the guest. r²SCAN relaxed the atoms to 0.005 eV/Å without strain, and to 0.01 at each strain of the series. The saddle, to twice those forces, came from a minimum-mode search that tested its curvature and order once but not its ends, and was mostly followed by relaxations across that mode and our own Newton steps along it. HSE06 and PBEsol each moved the atoms again, without strain. Each method has its own lattice and elastic constants, and its cutoff's middle is 570 eV in r²SCAN, 510 eV in HSE06 and 510 eV in PBEsol. Each relaxed cell was searched for lower electronic states. A strained one starts from the unstrained structure and magnetic order, so another form may come lower under strain. Dipoles come from the stress less the perfect supercell's, averaged over the defect's own symmetry. Charged formation energies have Kumagai and Oba's correction, with r²SCAN's static permittivity and its slope in the strain. Their dipoles take the band edge's own slope, in place of the program's estimated offset. A barrier is a plain difference of energies.", "known_error": "This kind missed its check against measurements. The main methods missed five measured migration volumes, all small, by 93% of their mean size on average. Only one was in a host with a gap, germanium, where r²SCAN has the right sign but over twice the size. No saddle's anisotropy was checked. A migration volume can depend on the supercell's size, mostly in oxides and Ge. In r²SCAN a larger supercell changed 13 of 77 migration volumes by over 10% and 0.5 Å³, with a median of 19% among those. Ten of them were among the 32 in oxides, and two among the five in Ge.", "definitions": "Strain and stress are positive in tension. The conventional cell's a lies along x and its b in the plane of x and y, and tensors are listed as xx, yy, zz, yz, xz and xy. The elastic dipole is minus the formation energy's slope in the strain, with the atoms' chemical potentials fixed. The relaxation volume is that energy's slope in the pressure, where 1 Å³ is 6.24 meV/GPa. It's the crystal's change of volume at a fixed number of sites. An atom's listed neighbours are only its nearest, and may leave out bonds that are over about a tenth longer. So these volumes and the series leave out the new site that a vacancy's atom may take elsewhere, which its formation volume and enthalpy would include. A charged defect's values depend on where its electrons go, and have the Fermi level tied to the valence band's top unless they name the conduction band. Where a strain splits either edge, dipoles and slopes take its mean. The barrier is the saddle's energy over the lowest form's, which needn't lie beside it, and leaves out the defect's formation. The migration dipole is the saddle's less the mean over the lowest form's orientations, and a positive migration volume means that pressure raises the barrier. Under biaxial strain the crystal is a film on the named plane with a free face, and under uniaxial stress a bar along the named direction with free sides, both by linear elasticity. Slopes are for the printed orientation under each equivalent plane or direction. The series takes at each sign the one that lowers the energy most, as if the defect could turn, and does so for the form and the saddle separately, so it gives the easiest copy of this hop, which needn't be enough for long-range travel. The barrier's slopes hold only while a strain splits the lowest form's orientations by less than kT.", "notes": ["This charge needn't be the stable one at a given Fermi level.", "The series changes the barrier by more than the margin at which the search met another form. No such rival was strained, so at the larger strains this needn't be the barrier to travel."], "host_crystal": {"space_group": "F-43m", "a_b_c_Å": {"r²SCAN": [3.61, 3.61, 3.61], "HSE06": [3.596, 3.596, 3.596], "PBEsol": [3.606, 3.606, 3.606]}, "volume_per_atom_Å3": {"r²SCAN": 5.88, "HSE06": 5.81, "PBEsol": 5.86}, "bulk_modulus_GPa": {"r²SCAN": 390, "HSE06": 404, "PBEsol": 386}, "elastic_constants_in_r²SCAN_GPa": {"C11": 823, "C12": 174, "C44": 467}, "band_gap_eV": {"r²SCAN": 5.0, "HSE06": 5.8, "PBEsol": 4.29}, "gap_under_pressure_meV_per_GPa": {"r²SCAN": 3.3, "HSE06": 3.3, "PBEsol": 2.7}}, "lowest_form": {"charge": 1, "net_spin_μB": 0, "structure_in_r²SCAN": {"point_group_within_0.04_Å": "m", "in_words": "One P has 4 B at 1.77 to 1.81 Å, and lies on a site of N, which in the perfect crystal has 4 neighbours at a mean 1.56 Å. A site of N, which in the perfect crystal has 4 neighbours at a mean 1.56 Å, is empty, with 1 B at 1.42 Å, 1 B at 1.59 Å and 2 B at 1.77 Å from its middle. The host's other largest moves are B by 0.33 Å.", "nearest_atoms_Å": ["P -0.86 -0.86 0.00", "B 0.17 0.17 1.03", "B 1.75 1.75 0.97", "B 0.08 -1.96 -1.02", "B -1.96 0.08 -1.02", "B 1.89 -0.16 -1.02", "B -0.16 1.89 -1.02", "B -1.92 -1.92 1.02"]}, "elastic_dipole_eV": {"r²SCAN": [20.5, 20.5, 27.8, 2.2, 2.2, -9.7], "HSE06": [20.4, 20.4, 27.7, 2.3, 2.3, -9.8], "PBEsol": [19.3, 19.3, 25.8, 2.1, 2.1, -8.5]}, "relaxation_volume_Å3": {"r²SCAN": 9.4, "HSE06": 9.0, "PBEsol": 8.9}, "relaxation_volume_with_the_Fermi_level_at_the_conduction_band_Å3": {"r²SCAN": 10.0, "HSE06": 9.6, "PBEsol": 9.3}}, "saddle": {"charge": 1, "net_spin_μB": 0, "structure_in_r²SCAN": {"point_group_within_0.04_Å": "1", "in_words": "One P has 4 B at 1.77 to 1.82 Å, and lies on a site of N, which in the perfect crystal has 4 neighbours at a mean 1.56 Å. One B has 3 N at 1.46 to 1.56 Å, and lies 0.52 Å from a site of B, which in the perfect crystal has 4 neighbours at a mean 1.56 Å. One N lies between the sites, with 1 B at 1.46 Å and 1 B at 1.72 Å. A site of N, which in the perfect crystal has 4 neighbours at a mean 1.56 Å, is empty, with 1 B at 1.34 Å and 3 B at 1.56 to 1.75 Å from its middle. A site of N, which in the perfect crystal has 4 neighbours at a mean 1.56 Å, is empty, with 1 B at 1.51 Å, 1 B at 1.72 Å, 1 B at 1.91 Å and 1 B at 2.06 Å from its middle. The host's other largest moves are B by 0.37 Å and B by 0.35 Å.", "nearest_atoms_Å": ["B 0.78 0.11 0.92", "N 0.52 -0.29 -0.45", "P -2.17 0.62 -0.15", "B -1.05 -0.25 -1.25", "B 2.14 1.49 0.90", "N 1.39 -1.09 1.72", "N -0.38 0.74 1.76", "B 2.09 -0.38 -1.15", "B 0.57 -2.02 -1.19", "B 0.31 1.63 -1.21", "B -1.22 1.69 0.89", "B -3.28 -0.35 0.85", "B -3.24 1.66 -1.18", "B -1.56 -2.22 0.96"]}, "Bader_charges_and_volumes_in_r²SCAN": "P -1.53 e and 14.5 Å³; B +1.74 e and 2.9 Å³; N -1.99 e and 11.1 Å³", "elastic_dipole_eV": {"r²SCAN": [15.2, 22.1, 58.9, 5.9, 3.4, -4.0], "HSE06": [15.0, 21.2, 58.9, 6.2, 3.3, -3.9], "PBEsol": [13.9, 20.7, 54.7, 6.1, 3.1, -3.2]}, "relaxation_volume_Å3": {"r²SCAN": 13.2, "HSE06": 12.6, "PBEsol": 12.4}, "relaxation_volume_with_the_Fermi_level_at_the_conduction_band_Å3": {"r²SCAN": 13.7, "HSE06": 13.1, "PBEsol": 12.8}}, "hop": {"largest_moves_between_its_ends": "N by (1.7, 1.8, 0.0) Å", "barrier_eV": {"r²SCAN": 7.23, "HSE06": 7.29, "PBEsol": 6.91}, "migration_dipole_eV": {"r²SCAN": [-7.8, -0.8, 36.0, 5.9, 3.4, -4.0], "HSE06": [-7.8, -1.6, 36.1, 6.2, 3.3, -3.9], "PBEsol": [-7.6, -0.7, 33.3, 6.1, 3.1, -3.2]}, "migration_volume_Å3": {"r²SCAN": 3.7, "HSE06": 3.5, "PBEsol": 3.5}, "slopes_of_the_barrier": {"meV_per_%_of_biaxial_strain": {"(0 0 1)": {"r²SCAN": 238, "HSE06": 253, "PBEsol": 236}, "(0 1 0)": {"r²SCAN": -285, "HSE06": -290, "PBEsol": -261}, "(1 0 0)": {"r²SCAN": -384, "HSE06": -380, "PBEsol": -360}}, "meV_per_%_of_strain_under_uniaxial_stress": {"[1 1 0]": {"r²SCAN": 160, "HSE06": 167, "PBEsol": 150}, "[1 -1 0]": {"r²SCAN": 80, "HSE06": 89, "PBEsol": 88}, "[1 0 -1]": {"r²SCAN": -110, "HSE06": -113, "PBEsol": -101}, "[0 1 1]": {"r²SCAN": -251, "HSE06": -253, "PBEsol": -242}, "[0 1 -1]": {"r²SCAN": -135, "HSE06": -131, "PBEsol": -122}, "[1 0 1]": {"r²SCAN": -177, "HSE06": -179, "PBEsol": -163}}}, "classical_rates_with_an_assumed_prefactor_of_1e13_per_s": {"at_400_°C": {"log10_of_hops_per_s": {"r²SCAN": -41.1, "HSE06": -41.6, "PBEsol": -38.7}, "factor_at_1_GPa_of_pressure": {"r²SCAN": 0.67, "HSE06": 0.68, "PBEsol": 0.69}, "range_of_the_methods_in_decades": 2.8}}}, "agreement_of_the_methods": "Each of the defect's volumes and slopes has 3 methods. Of the 14 that aren't close to zero, they agree on every sign, and their range is a median 7% of the largest size.", "series_in_r²SCAN": {"hydrostatic_pressure": {"volume_change_%": [-1.5, 0.0, 1.5], "pressure_GPa": [6.04, 0.0, -5.69], "lowest_form": {"mean_distance_from_P_to_its_4_nearest_B_Å": [1.78, 1.786, 1.794], "mean_distance_from_an_empty_site_of_N_to_its_neighbours_Å": [1.622, 1.64, 1.658]}, "saddle": {"mean_distance_from_P_to_its_4_nearest_B_Å": [1.782, 1.789, 1.797], "mean_distance_from_an_empty_site_of_N_to_its_neighbours_less_any_that_has_left_its_site_Å": [1.672, 1.685, 1.697]}, "barrier_eV": [7.363, 7.225, 7.089]}, "biaxial_strain_on_(0 0 1)_unless_another_is_named": {"strain_%": [-2.0, -1.0, 0.0, 1.0, 2.0], "stress_GPa": [-19.91, -9.59, 0.0, 8.9, 17.17], "volume_change_per_unit_strain": 1.58, "lowest_form": {"plane": ["(0 0 1)", "(0 0 1)", null, "(0 1 0)", "(0 1 0)"], "mean_distance_from_P_to_its_4_nearest_B_Å": [1.776, 1.781, 1.786, 1.795, 1.803], "mean_distance_from_an_empty_site_of_N_to_its_neighbours_Å": [1.608, 1.623, 1.64, 1.659, 1.678]}, "saddle": {"plane": ["(0 0 1)", "(0 0 1)", null, "(1 0 0)", "(1 0 0)"], "mean_distance_from_P_to_its_4_nearest_B_Å": [1.774, 1.781, 1.789, 1.798, 1.806], "mean_distance_from_an_empty_site_of_N_to_its_neighbours_less_any_that_has_left_its_site_Å": [1.66, 1.672, 1.685, 1.7, 1.716]}, "barrier_eV": [6.853, 7.048, 7.225, 6.867, 6.493]}, "uniaxial_stress_along_[1 1 0]_unless_another_is_named": {"strain_%": [-1.0, 0.0, 1.0], "stress_GPa": [-9.6, 0.0, 8.99], "volume_change_per_unit_strain": 0.79, "lowest_form": {"direction": ["[1 1 0]", null, "[1 -1 0]"], "mean_distance_from_P_to_its_4_nearest_B_Å": [1.787, 1.786, 1.792], "mean_distance_from_an_empty_site_of_N_to_its_neighbours_Å": [1.632, 1.64, 1.649]}, "saddle": {"direction": ["[1 1 0]", null, "[0 1 1]"], "mean_distance_from_P_to_its_4_nearest_B_Å": [1.785, 1.789, 1.794], "mean_distance_from_an_empty_site_of_N_to_its_neighbours_less_any_that_has_left_its_site_Å": [1.679, 1.685, 1.692]}, "barrier_eV": [7.199, 7.225, 7.038]}}, "run_times": ["r²SCAN relaxation and search for lower states of the perfect supercell, in the DFT code (256 atoms): 100 s on 8 vCPUs (AMD EPYC).", "r²SCAN relaxation and search for lower states, in the DFT code (255 atoms): 621 s on 8 vCPUs (Intel Xeon).", "r²SCAN relaxations and searches for lower states under strain of the perfect supercell, in the DFT code, 7 runs (256 atoms): 153 to 431 s each on 8 vCPUs (AMD EPYC).", "r²SCAN relaxations and searches for lower states under strain, in the DFT code (255 atoms): 1,812 s on 8 vCPUs (Intel Xeon).", "r²SCAN saddle search and search for lower states, in the DFT code (255 atoms): 1,707 s on 8 vCPUs (Intel Xeon).", "r²SCAN saddle searches and searches for lower states under strain, in the DFT code (255 atoms): 1,930 s on 8 vCPUs (Intel Xeon).", "HSE06 relaxation and search for lower states of the perfect supercell, in the DFT code (256 atoms): 29 s on one H200.", "HSE06 relaxation and search for lower states, in the DFT code (255 atoms): 28 s on one H100.", "HSE06 saddle search and search for lower states, in the DFT code (255 atoms): 48 s on one H100.", "PBEsol relaxation and search for lower states of the perfect supercell, in the DFT code (256 atoms): 63 s on 8 vCPUs (AMD EPYC).", "PBEsol relaxation and search for lower states, in the DFT code (255 atoms): 122 s on 8 vCPUs (Intel Xeon).", "PBEsol saddle search and search for lower states, in the DFT code (255 atoms): 123 s on 8 vCPUs (AMD EPYC)."]}